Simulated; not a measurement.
{"formula": "V6CP2", "space_group": "C2/m", "property": "relaxed structure and formation energy", "method": {"name": "r²SCAN", "program": "dft", "known_error": "On compounds other than oxides and halides in our tests, it missed measured formation enthalpies by 0.06 eV per atom and volumes by 1.6% on average. Its competing phases and elements may have used one too. Put on one zero, their energies agreed within 0.13 meV per atom in nine of ten, but about one magnetic run in fifty ended in another state."}, "notes": ["A learned potential took the relaxation's first steps, and DFT finished it. No distortion of lower symmetry was looked for, except any that an order of spins or orbitals brings, so the crystal may be unstable against one.", "The hull is built from a list of measured and predicted phases of these elements, in the same method. Most of those were relaxed by a learned potential and then loosely by DFT, which in a few left the potential's cell as it was.", "In our tests the cohesive energies of 22 transition metals missed by 0.4 eV per atom on average, and a compound carries its elements' errors in proportion.", "The states at the Fermi level are averaged over about 0.1 eV.", "A label such as V1 counts that element's sites, in the structure's order.", "The formation energy is relative to bcc V, graphite and black P (measured enthalpies usually start from red P or else from white P, which lies higher).", "Our list of phases has no other structure of this formula, so none was compared."], "structure": {"cell": {"a": 9.523, "b": 3.113, "c": 7.213, "beta": 90.92}, "sites": [["V", "4i", 0.0432, 0, 0.7228], ["V", "4i", 0.3548, 0, 0.5626], ["V", "4i", 0.3678, 0, 0.9517], ["C", "2a", 0, 0, 0], ["P", "4i", 0.2585, 0, 0.2496]], "relaxed_in": "r²SCAN", "before_relaxation": {"source": "a calculated one from the Alexandria database", "space_group": "C2/m", "cell": {"a": 9.613, "b": 3.121, "c": 7.248, "beta": 90.73}, "sites": [["V", "4i", 0.0439, 0, 0.7228], ["V", "4i", 0.355, 0, 0.562], ["V", "4i", 0.3684, 0, 0.9512], ["C", "2a", 0, 0, 0], ["P", "4i", 0.2584, 0, 0.249]]}}, "values": {"formation_energy_eV_per_atom": -0.771, "energy_above_hull_meV_per_atom": 3, "cohesive_energy_eV_per_atom": 5.48, "band_gap_eV": 0.0, "states_at_fermi_level_per_eV_per_atom": 0.52, "unenhanced_sommerfeld_coefficient_mJ_per_K2_per_mol_of_atoms": 1.23, "density_g_per_cm3": 5.9, "volume_Å3_per_atom": 11.88, "magnetic_order": "none", "dimensions_of_bonding": 3, "is_polar": false, "nearest_neighbours_Å": {"V–C": 2.03, "V–P": 2.34}, "neighbours": {"V1": "1 C at 2.05 Å, 3 P (2 at 2.45 and 1 at 2.88 Å) and 12 V at 2.63 to 3.30 Å", "V2": "3 P (2 at 2.34 and 1 at 2.42 Å) and 11 V at 2.63 to 3.20 Å", "V3": "2 C at 2.03 Å (100° apart), 3 P (1 at 2.40 and 2 at 2.43 Å) and 10 V at 2.60 to 3.11 Å", "C": "6 V (4 at 2.03 and 2 at 2.05 Å) [CV₆ octahedron, angles 80 to 100°]", "P": "9 V (8 at 2.34 to 2.45 and 1 at 2.88 Å)"}, "lowest_mixture_of_other_formulas": [{"formula": "V3P", "space_group": "P4_2/n", "share_of_atoms": 0.468, "formation_energy_eV_per_atom": -0.735, "structure_is_from": "the Materials Project"}, {"formula": "V18C2P9", "space_group": "Pmma", "share_of_atoms": 0.339, "formation_energy_eV_per_atom": -0.889, "structure_is_from": "the Materials Project"}, {"formula": "V6C5", "space_group": "P3_112", "share_of_atoms": 0.193, "formation_energy_eV_per_atom": -0.662, "structure_is_from": "the Materials Project"}], "energy_above_that_mixture_meV_per_atom": 3}, "notes_on_the_results": {"notes": ["Through its 1 C and 3 P, V1 shares edges with 6 V, and corners with 17 V (V–P/C–V 59 to 180°). Through its 3 P, V2 shares edges with 4 V, and corners with 16 V (V–P–V 59 to 137°). Through its 2 C and 3 P, V3 shares edges with 11 V, and corners with 12 V (V–C/P–V 121 to 180°).", "The relaxed crystal is itself among the listed phases, one from Alexandria.", "No lower state came from starting with parallel or opposed spins."]}, "run_times": {"relaxation_and_ground_state": ["The learned potential PET-OMat, first guess at the structure, which DFT may not use (9 atoms): 15 s on 4 vCPUs (AMD EPYC).", "r²SCAN single point, 14 runs (9 atoms): from 8 s (96 k-points, spin-polarised) to 45 s (288 k-points, spin-polarised, light settings) on 4 vCPUs (AMD EPYC), summing to 6.4 min.", "r²SCAN single point, 3 runs: from 10 s (9 atoms, 864 k-points) to 21 s (18 atoms, 160 k-points, spin-polarised, light settings) on 16 vCPUs (AMD EPYC), summing to 45 s.", "r²SCAN relaxation (9 atoms, 400 k-points, 7 steps): 13 s on 16 vCPUs (AMD EPYC).", "r²SCAN single point with band energies (9 atoms, 432 k-points, bands at 533 k-points): 11 s on 16 vCPUs (AMD EPYC).", "Together these used 45 vCPU-minutes."]}}